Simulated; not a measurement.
{"formula": "SrVSeO6", "space_group": "P-31c", "property": "magnetic ordering temperature, exchange couplings and magnons", "method": {"name": "r²SCAN fit to collinear orders' energies, with a classical Monte Carlo", "program": "The DFT code and UppASD 6.0.2", "known_error": "On insulators in our tests, it came within a quarter of the measured ordering temperature for 8 of 17, and was mostly too high."}, "notes": ["These values belong to the calculated collinear order, which may well not be the real one, and another order would have others.", "The couplings are from the energies of collinear orders, with the relaxed crystal held. 10 runs were made, in cells of up to 36 atoms. The k-meshes have 48 to 108 points.", "The model leaves out anisotropy, which can hold a collinear order against a small gain.", "The Curie–Weiss temperature is much rougher than an ordering temperature, and can have the wrong sign where couplings compete.", "A coupling's neighbours are the number of such pairs that an atom of its first site has, on average.", "With the same couplings, quantum spins S would have mean-field and Curie–Weiss temperatures (S + 1)/S times as large as these classical ones.", "The remaining notes are on the crystal's structure and ground state.", "r²SCAN can choose the wrong magnetic order, or give one to a crystal that really has none."], "caution": "Some of these results are doubtful; see the notes after them.", "structure": {"cell": {"a": 4.994, "c": 10.672}, "sites": [["Sr", "2b", 0, 0, 0], ["V", "2c", "1/3", "2/3", 0.25], ["Se", "2d", "2/3", "1/3", 0.25], ["O", "12i", 0.0154, 0.3994, 0.6518]], "relaxed_in": "r²SCAN", "starting_structure": "a calculated one from the Alexandria database"}, "values": {"neel_temperature_K": null, "mean_field_temperature_K": null, "curie_weiss_temperature_K": -110, "model_keeps_the_order": false, "magnon_bandwidth_meV": null, "mean_spins_with_what_they_induce_μB": {"V": 1.0}, "chief_couplings": [{"pair": "V–V", "distance_Å": 4.99, "neighbours": 6, "spins": "67% opposed", "J_meV": -4.76}, {"pair": "V–V", "distance_Å": 6.07, "neighbours": 6, "spins": "33% opposed", "J_meV": 0.01}]}, "ground_state": {"method": "r²SCAN", "program": "dft", "energy_above_hull_meV_per_atom": 147, "magnetic_order": "antiferromagnetic"}, "notes_on_the_results": {"notes": ["They are fitted to E = −Σ J e·e over pairs of unit vectors, so a positive J favours parallel spins. There are 3 couplings, out to 7.9 Å, which take in those of longer bonds. Of the couplings, 1 is too small to tell from none, and taken as none. The fit misses the energies by 0.00 meV per spin, where those energies span 19 meV per spin.", "All of one atom's couplings add up to: V +9.54 meV. In such a sum each counts as positive where it favours this order. In the model, parallel spins lie 19 meV per spin above this order, with the structure held.", "Cooled in UppASD, the model ends in a spiral or canted state, 2.4 meV per spin below this order. That gain is 33.3% of the cooled state's energy. In that state the V–V pairs at 4.99 Å that are parallel in this order have a mean cosine of −0.50, and the V–V pairs at 4.99 Å that are opposed in this order have a mean cosine of −0.50.", "In a classical Monte Carlo (UppASD) the cooled state orders at 19 K, against 55 K in mean field. Since that state isn't the collinear order that was calculated, neither of its temperatures is given as a value. In one direction its order has next to no stiffness, since its layers or chains are hardly coupled or since couplings cancel, and a lone layer or chain of such spins never quite orders. So the Monte Carlo's figure is only an estimate: the temperature at which the order spreads across the finite sample that was simulated, or across one of its layers. Whether and where the real crystal orders would depend on its anisotropy and on quantum fluctuations, which are left out.", "The remaining notes are on the crystal's structure and ground state.", "Without a U, the gap in r²SCAN of a compound with moments on an open d shell can be several times too narrow."]}, "run_times": {"this_property": ["r²SCAN single point, 8 runs (36 atoms, spin-polarised): from 11 s (48 k-points) to 41 s (54 k-points) on 16 vCPUs (AMD EPYC), summing to 2.7 min.", "r²SCAN single point, 2 runs (18 atoms, 108 k-points, spin-polarised): 15 to 23 s each on 4 vCPUs (AMD EPYC).", "UppASD, classical Heisenberg Monte Carlo temperature scan with the model's ground state (4 spins and 24 couplings per cell, supercells of some thousands of spins): 1.9 min on 16 vCPUs (AMD EPYC).", "Together these used 76 vCPU-minutes."]}}